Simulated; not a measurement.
{"formula": "V6ZnGa2", "space_group": "P-1", "property": "orbital make-up of the electronic states", "method": {"name": "r²SCAN, with Löwdin's projections of the states", "program": "our DFT code", "known_error": "In our tests on 61 crystals, our DFT code and VASP agreed within 0.05 eV on a centre and 1 point on a share nine times in ten, but another choice of orbitals often changes a share by 10 to 60% of itself, and typically moves a centre by 0.1 eV, or by 0.3 for an early metal's d and 0.7 for a metal's p."}, "notes": ["Our DFT code projects the states on free atoms' orbitals, made orthogonal by Löwdin's method, and our own script averages over energy, so counts and shares are approximate.", "A shell's centre is the mean energy of the middle 80% of its filled states, over all its element's atoms, and its marks are the means around their 10% and 90% points. Its count includes its share of the bonds, so a formally empty shell has one too.", "In our tests against measurement (in arXiv:1505.05245 and arXiv:2007.11150), r²SCAN put the d states of Zn and Cd 1.6 to 3.2 eV too high.", "Energies are from the Fermi level, and states are counted down to −17 eV. A shell may have gaps between its marks, so its centre is a mean and needn't be a level. Weight in a distant band can pull a mark far out, and the centre too.", "Densities of states are of both spins, and are converged to about 5%, except beside narrow peaks and in dips. Those at the Fermi level are averaged over about 0.1 eV, so beside a steep edge they take in its tail.", "The rest of the states lies in shells that aren't named, such as most elements' outer s, or in no orbital, as between the atoms. Most metals' empty p shells aren't projected on, so their neighbours' counts and shares take in part of that weight.", "The remaining notes are on the crystal's structure and ground state.", "r²SCAN can give a metal moments that are too large, or that the real one lacks, and can choose the wrong order."], "values": {"filled_shells": {"V 3d": {"electrons_per_atom": 4.0, "centre_eV": -1.52, "lower_mark_eV": -3.4, "upper_mark_eV": -0.4}, "Zn 3d": {"electrons_per_atom": 9.9, "centre_eV": -7.2, "lower_mark_eV": -7.5, "upper_mark_eV": -6.9}, "Ga 4s": {"electrons_per_atom": 1.1, "centre_eV": -7.26, "lower_mark_eV": -10.0, "upper_mark_eV": -3.0}, "Ga 4p": {"electrons_per_atom": 2.6, "centre_eV": -3.54, "lower_mark_eV": -7.6, "upper_mark_eV": -1.1}}, "states_at_the_fermi_level_per_eV_per_atom": 0.53, "mean_states_per_eV_per_atom_in_ranges_from_the_fermi_level": {"−1.5 to 0 eV": 1.13, "−0.3 to 0 eV": 0.62, "0 to 0.3 eV": 0.55, "0 to 1.5 eV": 0.7}, "shares_at_the_fermi_level_percent": {"V 3d": 85, "Ga 4p": 5, "Ga 4s": 1, "the rest": 9}, "states_at_the_fermi_level_per_eV_per_atom_of_its_element": {"V 3d": 0.68, "Zn 3d": 0.02, "Ga 4s": 0.014, "Ga 4p": 0.12}}, "structure": {"cell": {"a": 2.594, "b": 6.685, "c": 7.42, "alpha": 102.56, "beta": 92.06, "gamma": 93.41}, "sites": [["V", "2i", 0.2512, 0.6547, 0.1059], ["V", "2i", 0.4008, 0.9975, 0.6728], ["V", "2i", 0.449, 0.3439, 0.2323], ["Zn", "1a", 0, 0, 0], ["Ga", "2i", 0.05, 0.3126, 0.5577]], "relaxed_in": "r²SCAN", "starting_structure": "a calculated one from the Alexandria database"}, "ground_state": {"method": "r²SCAN", "program": "our DFT code", "energy_above_hull_meV_per_atom": 118, "magnetic_order": "antiferromagnetic"}, "notes_on_the_results": {"notes": ["Within 1.5 eV of the Fermi level the density of states, per eV and atom and averaged over about 0.1 eV, is highest (1.54) at −1.10 eV. It stays above half of that from −2.33 to −0.23 eV, which reaches beyond those 1.5 eV. Within 1.5 eV of the Fermi level it is lowest (0.52) at +0.15 eV."]}, "run_times": {"this_property": ["Our DFT code, r²SCAN single point with density of states (18 atoms, 210 k-points, 1,170-point k-mesh for the density of states, spin-polarised): 2.8 min on 16 vCPUs (AMD EPYC)."]}}